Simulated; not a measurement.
{"material": "amorphous SiO₂/largely crystalline HfO₂ with an oxide layer of 75% Zr and 25% Nd", "family": "dipole layers between amorphous silica and largely crystalline hafnia", "design": {"dopant": "Zr", "codopant": "Nd", "share": 25}, "added_cations_1e14_per_cm2": {"Nd": 1.81, "Zr": 5.44}, "method": "Learned potentials made this structure. NEP89 quenched the two films, and PET-MAD relaxed them, and then, with every mass set to 25 u, melted the middle of the stack at 5000 K, held it at 3200 K for 4.5 ps, cooled it to 1400 K in 9 ps and then to 100 K, and relaxed it. r²SCAN in our DFT code at 500 eV (PAW, Γ point, dipole correction) then relaxed it for up to 12 steps, towards 0.12 eV/Å. Atoms tagged 0 stayed where the potentials put them, and those tagged 2 moved as one body. The undoped stacks' and crystalline oxides' values were calculated beforehand in our DFT code, with the same PAW files. A threshold shift is the vacuum step of a blank, which is the same stack with a layer of HfO₂, less this stack's. The learned potential is poor for open 4f shells, so it melted La in place of Nd, and only the DFT relaxation tells the two apart. There Nd is trivalent, with its 4f electrons held in the core, so their levels are left out of the gap.", "check_against_measurements": "This method missed its check: for six elements, differences between mean shifts were 0.32 V off, where 0.25 was allowed and predicting no change gives 0.44. That supports a large change's direction, and not its size. The other quantities are unchecked. No measured shift was compared for Nd. No measured shift was compared for Zr.", "limits": "There is no silicon channel, gate metal or fixed charge, and the layer was put at the interface by hand. The potentials have no explicit long-range electrostatics. PET-MAD's energies favour large dipoles more than r²SCAN's do, so it probably exaggerates differences between layers. The slab's free faces can set its gap. The melt's height is fixed by an assumed volume for each oxide, which the added thickness mostly repeats.", "note": "This is one small glass. Its step scatters from glass to glass by 0.6 to 1.2 V, depending on the layer, so only the mean of many is a prediction. A state's shares are as our DFT code divides it among the atoms, and another division would give other shares.", "caution": "Some of these results are doubtful; see the notes after them.", "zero_of_the_shifts": "The blank only adds HfO₂ to HfO₂, which should shift nothing, yet its vacuum step lies 0.26 ± 0.05 V from that of the stack with no layer, for an unknown cause. So the zero of these shifts is unsure by about that much, and those from the blank were mostly more negative than the measured ones. This layer's mean shift is negative from the blank and positive from the stack with no layer, so the calculation doesn't show which way it moves a threshold.", "threshold_shift_of_all_cells_V": {"mean": -0.208, "standard_error": 0.073, "cells": 128, "mean_from_the_stack_with_no_layer": 0.056}, "r2SCAN": {"vacuum_step_hafnia_less_silica_eV": -0.661, "slab_gap_eV": 4.25, "highest_filled_state_shares": {"O": 0.95, "Si": 0.0, "Hf": 0.05, "Nd": 0.0, "Zr": 0.0}, "lowest_empty_state_shares": {"O": 0.34, "Si": 0.01, "Hf": 0.09, "Nd": 0.01, "Zr": 0.56}, "threshold_shift_V": -1.129, "largest_force_left_eV_per_angstrom": 0.731, "dopants": {"Nd": {"effective_coordination_number": 4.8, "oxygen_bond_angstrom": 2.35, "share_of_its_oxygens_on_Si": 0.6, "share_of_its_oxygens_on_Hf": 0.2}, "Zr": {"effective_coordination_number": 5.22, "oxygen_bond_angstrom": 2.093, "share_of_its_oxygens_on_Si": 0.24, "share_of_its_oxygens_on_Hf": 0.68}}, "Si_O_Si_bridges": 42, "oxygens_on_one_Si": 12, "O_O_bonds": 0}, "structure_from_the_learned_potentials": {"cell_angstrom": [10.5, 10.5, 29.0], "elements": "O O Si O Si O Si O O O O Si O Si O O Si O O O O O O Si O O O O Si O O O Si Si Si O O Si O O Si O Si O O Si Si O O Si O Si Si O Si Si O O O O O O O O O O O Si O O Si Si Hf O O Hf O Hf Hf O O O O O O Hf O Hf O O O O O Hf Hf O Hf Hf O O Hf Hf O O Hf Hf Hf O O Hf O Hf O O O O O O Hf Hf O O O Hf O Hf O O O O O O O O O O O O Hf O O O Hf Hf O Nd Zr Zr Zr O Nd Zr O O O O O O O Zr O O O O Zr O O", "tags": "11100011000100101010111111001111011110100100110001010000101110011011010122222211221222221121222212211121121121211122221212121121112111112112112111111111111111111111111", "positions_angstrom": [[7.462, 2.775, 10.243], [1.118, 7.575, 9.737], [0.56, 7.686, 13.671], [10.055, 2.446, 8.938], [4.059, 4.326, 5.988], [10.076, 6.903, 7.779], [2.011, 6.981, 10.942], [7.756, 8.543, 12.783], [9.13, 8.247, 5.901], [6.52, 6.773, 7.742], [8.006, 0.011, 5.833], [4.363, 8.666, 10.463], [5.602, 4.932, 5.922], [1.937, 6.441, 5.68], [1.134, 7.677, 15.186], [5.473, 0.71, 6.57], [7.942, 1.511, 11.153], [7.048, 4.171, 7.974], [6.268, 6.546, 18.008], [9.766, 10.467, 7.686], [9.06, 0.679, 10.27], [5.227, 7.82, 9.412], [3.512, 9.721, 9.587], [3.249, 0.808, 9.44], [2.829, 5.76, 10.202], [9.643, 6.912, 14.027], [3.003, 5.303, 5.142], [2.064, 6.485, 7.305], [1.379, 0.039, 13.889], [3.953, 3.661, 9.742], [1.32, 4.268, 8.897], [1.036, 5.291, 16.367], [3.913, 1.186, 6.414], [7.039, 9.163, 11.503], [7.565, 4.261, 9.566], [5.373, 3.463, 12.024], [1.122, 6.862, 12.302], [9.46, 9.825, 6.196], [6.75, 5.373, 10.358], [7.665, 1.368, 8.027], [1.809, 9.397, 5.937], [7.62, 8.336, 10.164], [6.841, 5.403, 6.919], [6.835, 9.361, 7.946], [5.426, 8.898, 11.671], [0.012, 3.741, 9.678], [6.793, 7.977, 8.801], [0.389, 10.054, 5.412], [3.007, 0.001, 5.704], [4.272, 2.815, 11.101], [3.948, 2.685, 5.695], [2.913, 4.611, 8.98], [1.074, 7.456, 8.14], [0.328, 6.162, 5.375], [9.141, 1.09, 8.702], [9.542, 6.713, 6.253], [2.905, 2.803, 11.994], [3.537, 4.511, 7.468], [4.472, 1.362, 10.38], [3.232, 5.936, 14.984], [9.197, 4.691, 9.769], [3.166, 1.264, 7.86], [1.465, 8.93, 7.5], [0.418, 3.274, 11.218], [3.279, 7.872, 11.379], [2.218, 7.992, 5.175], [0.805, 0.625, 15.299], [2.045, 4.804, 15.133], [8.254, 5.712, 6.139], [1.856, 1.256, 10.178], [6.946, 0.243, 7.076], [1.536, 2.083, 11.562], [9.894, 8.743, 23.421], [2.89, 2.246, 21.852], [8.139, 4.65, 23.848], [8.143, 0.836, 22.333], [9.888, 2.248, 21.849], [4.641, 0.836, 22.336], [9.855, 2.419, 19.594], [8.082, 8.667, 19.244], [2.89, 7.494, 21.836], [1.142, 9.888, 23.853], [9.87, 0.723, 18.086], [8.145, 9.892, 23.854], [9.892, 4.966, 22.033], [6.393, 8.745, 23.425], [6.391, 10.22, 22.044], [1.144, 6.081, 22.316], [8.29, 1.121, 20.233], [8.12, 6.34, 20.237], [4.639, 9.891, 23.858], [1.324, 6.233, 20.078], [9.897, 7.494, 21.833], [2.892, 3.499, 23.434], [6.391, 3.502, 23.429], [8.14, 2.206, 23.805], [2.989, 7.529, 19.7], [9.89, 3.5, 23.431], [9.893, 10.22, 22.037], [3.021, 6.357, 17.969], [1.42, 4.878, 18.402], [1.086, 10.047, 18.68], [4.643, 2.204, 23.809], [4.642, 6.37, 20.251], [6.375, 7.504, 19.777], [1.142, 0.835, 22.331], [9.82, 7.479, 19.684], [3.1, 3.639, 18.323], [1.142, 7.445, 23.792], [4.396, 10.246, 18.192], [1.142, 4.644, 23.849], [2.701, 2.298, 19.717], [6.548, 0.268, 18.262], [1.022, 1.022, 20.179], [6.392, 4.967, 22.028], [8.145, 7.452, 23.787], [6.387, 2.247, 21.849], [2.894, 4.964, 22.035], [7.416, 1.648, 14.461], [8.143, 6.085, 22.314], [8.371, 0.8, 16.058], [4.643, 4.648, 23.85], [0.964, 8.745, 20.117], [2.892, 8.742, 23.424], [0.548, 9.258, 13.271], [4.546, 2.933, 16.421], [1.138, 2.201, 23.806], [2.717, 8.974, 18.267], [4.499, 0.841, 16.36], [5.87, 3.105, 18.014], [6.394, 7.497, 21.835], [10.063, 6.078, 18.242], [2.639, 0.915, 18.263], [4.608, 1.28, 20.005], [4.752, 8.774, 16.763], [0.142, 3.145, 17.735], [4.646, 7.451, 23.787], [10.239, 8.646, 17.787], [8.327, 9.817, 17.56], [2.892, 10.219, 22.04], [5.41, 4.92, 16.336], [4.844, 8.85, 19.642], [4.642, 6.083, 22.314], [10.124, 1.888, 16.257], [5.49, 7.658, 14.661], [5.44, 5.693, 12.132], [10.073, 6.953, 16.374], [4.414, 6.658, 16.441], [4.693, 9.765, 14.961], [1.016, 1.195, 12.777], [9.428, 4.474, 13.238], [7.144, 4.849, 17.513], [1.042, 4.557, 13.908], [8.318, 8.394, 16.101], [7.279, 5.675, 13.399], [8.316, 5.713, 16.11], [6.942, 0.273, 11.394], [9.088, 2.977, 14.978], [6.323, 0.0, 14.254], [7.506, 7.398, 14.411], [6.002, 2.762, 15.06], [8.298, 2.104, 12.617], [1.05, 3.574, 19.999], [8.147, 3.441, 19.006], [6.592, 1.936, 19.521], [2.951, 10.162, 14.022], [2.824, 3.441, 15.564]]}, "structure_after_r2SCAN": {"cell_angstrom": [10.5, 10.5, 29.0], "elements": "O O Si O Si O Si O O O O Si O Si O O Si O O O O O O Si O O O O Si O O O Si Si Si O O Si O O Si O Si O O Si Si O O Si O Si Si O Si Si O O O O O O O O O O O Si O O Si Si Hf O O Hf O Hf Hf O O O O O O Hf O Hf O O O O O Hf Hf O Hf Hf O O Hf Hf O O Hf Hf Hf O O Hf O Hf O O O O O O Hf Hf O O O Hf O Hf O O O O O O O O O O O O Hf O O O Hf Hf O Nd Zr Zr Zr O Nd Zr O O O O O O O Zr O O O O Zr O O", "tags": "11100011000100101010111111001111011110100100110001010000101110011011010122222211221222221121222212211121121121211122221212121121112111112112112111111111111111111111111", "positions_angstrom": [[7.436, 2.775, 10.235], [1.183, 7.56, 9.73], [0.804, 7.36, 13.482], [10.055, 2.446, 8.938], [4.059, 4.326, 5.988], [10.076, 6.903, 7.779], [2.163, 6.918, 10.834], [8.088, 8.62, 12.583], [9.13, 8.247, 5.901], [6.52, 6.773, 7.742], [8.006, 0.011, 5.833], [4.437, 8.663, 10.507], [5.602, 4.932, 5.922], [1.937, 6.441, 5.68], [1.405, 7.242, 14.973], [5.473, 0.71, 6.57], [7.914, 1.493, 11.096], [7.048, 4.171, 7.974], [6.763, 5.829, 17.586], [9.766, 10.467, 7.686], [9.069, 0.663, 10.26], [5.261, 7.86, 9.408], [3.548, 9.701, 9.637], [3.27, 0.782, 9.435], [3.04, 5.835, 10.011], [9.851, 6.653, 13.791], [3.003, 5.303, 5.142], [2.064, 6.485, 7.305], [1.721, -0.29, 13.623], [3.958, 3.603, 9.757], [1.345, 4.272, 9.047], [1.451, 4.824, 16.09], [3.913, 1.186, 6.414], [7.159, 9.15, 11.405], [7.542, 4.279, 9.581], [5.362, 3.381, 12.086], [1.341, 6.534, 12.155], [9.46, 9.825, 6.196], [6.691, 5.379, 10.339], [7.665, 1.368, 8.027], [1.809, 9.397, 5.937], [7.709, 8.306, 10.089], [6.841, 5.403, 6.919], [6.835, 9.361, 7.946], [5.563, 8.805, 11.699], [0.001, 3.707, 9.745], [6.793, 7.977, 8.801], [0.389, 10.054, 5.412], [3.007, 0.001, 5.704], [4.28, 2.767, 11.119], [3.948, 2.685, 5.695], [2.956, 4.568, 8.98], [1.074, 7.456, 8.14], [0.328, 6.162, 5.375], [9.141, 1.09, 8.702], [9.542, 6.713, 6.253], [2.899, 2.714, 11.977], [3.537, 4.511, 7.468], [4.494, 1.331, 10.373], [3.525, 5.534, 14.538], [9.185, 4.66, 9.82], [3.166, 1.264, 7.86], [1.465, 8.93, 7.5], [0.373, 3.116, 11.253], [3.369, 7.828, 11.391], [2.218, 7.992, 5.175], [1.396, 0.083, 15.178], [2.347, 4.372, 14.764], [8.254, 5.712, 6.139], [1.86, 1.211, 10.134], [6.946, 0.243, 7.076], [1.545, 1.971, 11.554], [10.313, 8.11, 23.068], [3.309, 1.613, 21.499], [8.558, 4.017, 23.494], [8.562, 0.203, 21.979], [10.308, 1.615, 21.496], [5.06, 0.203, 21.982], [10.246, 1.818, 19.275], [8.447, 8.06, 18.962], [3.31, 6.86, 21.482], [1.561, 9.255, 23.5], [10.279, 0.168, 17.83], [8.564, 9.259, 23.5], [10.312, 4.333, 21.68], [6.812, 8.111, 23.072], [6.81, 9.587, 21.69], [1.563, 5.448, 21.962], [8.684, 0.538, 19.889], [8.556, 5.702, 19.9], [5.058, 9.258, 23.505], [1.775, 5.625, 19.745], [10.316, 6.861, 21.48], [3.312, 2.866, 23.08], [6.811, 2.869, 23.075], [8.559, 1.573, 23.451], [3.431, 6.93, 19.359], [10.31, 2.867, 23.078], [10.313, 9.587, 21.684], [3.436, 5.8, 17.608], [1.77, 4.322, 18.092], [1.488, 9.437, 18.354], [5.062, 1.571, 23.456], [5.046, 5.715, 19.89], [6.797, 6.747, 19.369], [1.561, 0.202, 21.978], [10.188, 6.907, 19.362], [3.432, 3.046, 17.939], [1.561, 6.812, 23.438], [4.796, 9.684, 17.838], [1.562, 4.011, 23.496], [3.086, 1.694, 19.394], [6.932, -0.247, 17.878], [1.442, 0.424, 19.842], [6.811, 4.334, 21.674], [8.564, 6.818, 23.433], [6.806, 1.614, 21.495], [3.313, 4.331, 21.682], [7.878, 1.208, 14.436], [8.562, 5.452, 21.96], [8.939, 0.107, 15.723], [5.063, 4.015, 23.496], [1.372, 8.14, 19.781], [3.311, 8.109, 23.07], [0.849, 8.934, 13.086], [4.761, 2.492, 16.272], [1.557, 1.568, 23.452], [3.133, 8.397, 17.959], [4.82, 0.421, 16.027], [6.015, 2.681, 17.965], [6.813, 6.864, 21.481], [10.468, 5.52, 17.951], [3.025, 0.339, 17.923], [4.985, 0.619, 19.673], [5.054, 8.315, 16.311], [0.587, 2.599, 17.456], [5.065, 6.818, 23.433], [10.576, 8.094, 17.482], [8.697, 9.264, 17.322], [3.311, 9.586, 21.686], [5.547, 4.406, 15.96], [5.318, 8.165, 19.15], [5.062, 5.45, 21.961], [10.623, 1.294, 16.036], [5.72, 7.32, 14.164], [5.498, 5.597, 12.244], [10.381, 6.374, 16.092], [4.688, 6.199, 16.055], [4.962, 9.399, 14.56], [1.126, 0.95, 12.71], [9.525, 4.178, 13.333], [7.435, 4.039, 16.955], [1.243, 4.232, 13.638], [8.536, 7.812, 15.916], [7.531, 5.557, 13.203], [8.857, 4.963, 15.726], [6.902, 0.245, 11.247], [9.608, 2.368, 14.772], [6.666, -0.34, 14.106], [7.802, 7.316, 14.068], [6.848, 2.439, 15.476], [8.32, 1.995, 12.574], [1.47, 2.978, 19.696], [8.521, 2.729, 18.476], [6.957, 1.381, 19.205], [3.308, 9.913, 13.512], [3.183, 3.024, 15.168]]}, "notes_on_the_results": {"known_limit": "Where our DFT code holds a lanthanide's 4f shell in the core, it uses pslibrary's PAW files with an added f projector. That projector was set by agreement with VASP, so a repeat in VASP isn't wholly independent. "}, "run_times": ["melt and quench of 2 cells with the learned potential PET-MAD, 64 runs (167 atoms): 2,151 to 5,577 s each on 4 vCPUs (AMD EPYC, Intel Xeon).", "r²SCAN relaxation in our DFT code, 128 runs (167 atoms): 138 to 775 s each on 16 vCPUs (AMD EPYC, Intel Xeon).", "HSE06 single point in our DFT code, 4 runs (167 atoms): 468 to 963 s each on 16 vCPUs (AMD EPYC, Intel Xeon)."]}